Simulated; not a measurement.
{"formula": "Ag2InGaTe2Se2", "space_group": "C2", "property": "point defect", "of": {"defect": "Se vacancy"}, "method": {"name": "HSE06 supercell at one k-point, with the atoms held where r²SCAN+rVV10 left them after a search in PBEsol, and corrected for its size", "program": "VASP 6.6.1, with our DFT code for the band gap and the permittivities, and pydefect 0.10.1 for the correction", "known_error": "Seven anion vacancies' levels were 0.5 eV from measured ones on average."}, "notes": ["Charges from +2 to −2 were calculated, in a supercell of 48 atoms whose images lie 11.6 Å apart. There, at one mean-value k-point, away from Γ, VASP relaxed 13 defect structures with PBEsol, and then, with r²SCAN+rVV10, the best at each charge that the defect held. A relaxation stops, often at its first step in the second functional, once it is predicted to gain under 4 meV more in the first or 8 meV in the second, and that gain is counted. One that runs out of steps may have up to 50 meV left. The size correction (after Kumagai and Oba) uses a static permittivity taken as 11.3 to 11.8 by axis. In our DFT code's perturbation theory with r²SCAN a polar vibration is too near zero in frequency to fix the permittivity, and that vibration is taken as real and very soft.", "Only the nearest neighbours are listed, so longer bonds may be left out.", "The remaining notes are on the crystal's structure and ground state.", "r²SCAN+rVV10 puts Cu's and Ag's filled d levels too high, so such a compound's gap is typically 0.6 to 1.1 eV too narrow, and can close.", "With spin–orbit coupling a gap in r²SCAN+rVV10 is usually too narrow, so it needn't be nearer the real one than the gap without."], "structure": {"cell": {"a": 8.83, "b": 11.851, "c": 6.151, "beta": 134.28}, "sites": [["Ag", "2a", 0, 0, 0], ["Ag", "2b", 0, 0.7795, 0.5], ["In", "2a", 0, 0.5123, 0], ["Ga", "2b", 0, 0.2735, 0.5], ["Te", "4c", 0.2356, 0.1477, 0.4864], ["Se", "4c", 0.225, 0.3864, 0.9617]], "relaxed_in": "r²SCAN+rVV10", "starting_structure": "a calculated one from the Materials Project"}, "values": {"host_band_gap_eV": 1.15, "stable_charges": [2, 0], "further_charges_may_be_stable": true, "transition_levels": [{"charges": "+2/0", "above_valence_band_eV": 0.41, "below_conduction_band_eV": 0.74}]}, "ground_state": {"method": "r²SCAN+rVV10", "program": "our DFT code", "energy_above_hull_meV_per_atom": 24, "magnetic_order": "none"}, "notes_on_the_results": {"notes": ["VASP then ran HSE06 on five of the defect's structures and on the perfect cell, with the atoms held. Those are the states that were stable in r²SCAN or might become so, and the hybrid hasn't tested any other charge. The valence-band top is the perfect cell's highest level, moved by r²SCAN's step from its k-point to the true top, and the gap of 1.1 eV is HSE06's by our DFT code. These values leave out spin–orbit coupling, which narrows the ground state's gap by 0.14 eV.", "As the Fermi level rises through the gap, the defect's charge goes from +2 to 0. (+2/0) lies 0.41 eV above the valence-band top and 0.74 eV below the conduction-band bottom. It takes more than one electron at once, and there the charge +1 lies at most 0.41 eV higher (which is what a free hole adds to the charge of 0), so the size of any negative U isn't known. No negative state was found to be stable in the gap (though the crossing (0/−1) lies only 0.23 eV inside the conduction band).", "Counting from the valence-band top, the study from r²SCAN+rVV10's energies, in the same gap, has (+2/0) at 0.27 eV; (0/−1) at 1.01 eV.", "At a charge of +2, one In atom nearby moves 1.0 Å away from the site, and then has 1 Se at 2.55 Å and 2 Te at 2.70 to 2.74 Å. At a charge of 0, its nearest Ga (at first 2.43 Å away) moves about 0.35 Å inwards, its nearest In (at first 2.62 Å away) moves about 0.65 Å inwards, and its 2 nearest Ag (at first 2.64 to 2.69 Å away) move about 0.75 Å outwards."]}, "run_times": {"this_property": ["Our DFT code, r²SCAN single point, 2 runs (8 atoms): 18 s (45 k-points) and 33 s (180 k-points) on 4 vCPUs (Intel Xeon).", "Our DFT code, r²SCAN single point with band energies (8 atoms, 96 k-points, bands at 171 k-points): 15 s on 16 vCPUs (AMD EPYC).", "Our DFT code, r²SCAN single point with band energies, 2 runs (8 atoms): 10 s (75 k-points, bands at 4 k-points) and 40 s (96 k-points, bands at 5 k-points) on 4 vCPUs.", "Our DFT code, HSE06 single point with band energies (8 atoms, 75 k-points, bands at 3 k-points): 2.8 min on 16 vCPUs (Intel Xeon).", "Our DFT code, HSE06 single point (8 atoms, 75 k-points): 2.0 min on 16 vCPUs (Intel Xeon).", "Our DFT code, r²SCAN DFPT Γ-point phonons, permittivity and Born charges with their ground state (8 atoms, 180 k-points, further k-points of its own for the field's response): 4.3 min on 16 vCPUs (AMD EPYC).", "pydefect, finite-size charge corrections, 19 runs: 2 s each on 4 vCPUs (Intel Xeon), summing to 38 s.", "Its runs, timed or not, include those on the perfect crystal, and the semilocal search for the defect's structures."]}}